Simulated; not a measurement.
{"formula": "V3Co5", "space_group": "Cmmm", "property": "magnetic moments under pressure", "method": {"name": "r²SCAN, from cells of slightly less and more volume with the shape and atoms relaxed, at 0 K", "program": "dft", "known_error": "In our tests of r²SCAN on three strongly magnetic metals, the net moment's fall with pressure was within 12% of the measured one in two of them, but three times too small in YFe₂, and in 29 crystals whose d ln m/d ln V was 1 or more, another meta-GGA found no magnetic order in half, and typically differed by a factor of two in the rest."}, "notes": ["The remaining notes are on the crystal's structure and ground state.", "r²SCAN puts the magnetic metals Cr, Fe and Co too low in energy beside many of their compounds, so one that has been made can seem unstable, most of all where that element is among its competing phases.", "r²SCAN can give a metal moments that are too large, or that the real one lacks, and can choose the wrong order."], "caution": "The crystal's structure or ground state is in some doubt; see the notes after the results.", "values": {"log_moment_slope_with_log_volume": 4.51, "hydrostatic_bulk_modulus_GPa": 208}, "structure": {"cell": {"a": 6.183, "b": 7.501, "c": 3.955}, "sites": [["V", "2a", 0, 0, 0], ["V", "4j", 0, 0.2885, 0.5], ["Co", "2b", 0.5, 0, 0], ["Co", "4e", 0.25, 0.25, 0], ["Co", "4h", 0.2091, 0, 0.5]], "relaxed_in": "r²SCAN", "starting_structure": "a calculated one from the Alexandria database"}, "ground_state": {"method": "r²SCAN", "program": "dft", "energy_above_hull_meV_per_atom": 70, "magnetic_order": "ferromagnetic"}, "notes_on_the_results": {"notes": ["With 2% less and more volume (steps of 0.02 in ln V), and the shape and atoms relaxed, in the same magnetic order, the pressure changes by +4.45 and −3.89 GPa, which is a bulk modulus of 208 GPa. Each 1% of volume changes a by 0.24%, b by 0.34% and c by 0.42%.", "The integral of the spin density's size, which is 0.78 μB per atom, changes by −6.91% when squeezed and by +11.12% when stretched, so d ln m/d ln V is 4.51. The net moment changes by −0.047 and +0.011 μB per formula unit.", "The remaining notes are on the crystal's structure and ground state.", "Learned potentials relaxed some other structures of this formula and put them higher, and DFT didn't calculate them, so one may still be lower."]}, "run_times": {"this_property": ["r²SCAN relaxation in a fixed cell, 8 runs (8 atoms, 1,000 k-points, spin-polarised): from 19 s (3 steps) to 50 s (4 steps) on 16 vCPUs, summing to 4.3 min."]}}